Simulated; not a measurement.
{"formula": "MoCo4Ni15", "space_group": "P4/mmm", "property": "orbital make-up of the electronic states", "method": {"name": "r²SCAN, with Löwdin's projections of the states", "program": "our DFT code", "known_error": "In our tests on 61 crystals, our DFT code and VASP agreed within 0.05 eV on a centre and 1 point on a share nine times in ten, but another choice of orbitals often changes a share by 10 to 60% of itself, and typically moves a centre by 0.1 eV, or by 0.3 for an early metal's d and 0.7 for a metal's p."}, "notes": ["Our DFT code projects the states on free atoms' orbitals, made orthogonal by Löwdin's method, and our own script averages over energy, so counts and shares are approximate.", "A shell's centre is the mean energy of the middle 80% of its filled states, over all its element's atoms, and its marks are the means around their 10% and 90% points. Its count includes its share of the bonds, so a formally empty shell has one too.", "Energies are from the Fermi level, and states are counted down to −12 eV, or −17 for Mo 4d. A shell may have gaps between its marks, so its centre is a mean and needn't be a level. Weight in a distant band can pull a mark far out, and the centre too.", "Densities of states are of both spins, and are converged to about 5%, except beside narrow peaks and in dips. Those at the Fermi level are averaged over about 0.1 eV, so beside a steep edge they take in its tail.", "The rest of the states lies in shells that aren't named, such as most elements' outer s, or in no orbital, as between the atoms. Most metals' empty p shells aren't projected on, so their neighbours' counts and shares take in part of that weight.", "The remaining notes are on the crystal's structure and ground state.", "r²SCAN puts the magnetic metals Cr, Fe and Co too low in energy beside many of their compounds, so one that has been made can seem unstable, most of all where that element is among its competing phases.", "r²SCAN can give a metal moments that are too large, or that the real one lacks, and can choose the wrong order."], "caution": "The crystal's structure or ground state is in some doubt; see the notes after the results.", "structure": {"cell": {"a": 3.516, "c": 17.566}, "sites": [["Mo", "1a", 0, 0, 0], ["Co", "2g", 0, 0, 0.2056], ["Co", "2g", 0, 0, 0.4012], ["Ni", "1c", 0.5, 0.5, 0], ["Ni", "2e", 0, 0.5, 0.5], ["Ni", "2h", 0.5, 0.5, 0.2032], ["Ni", "2h", 0.5, 0.5, 0.4012], ["Ni", "4i", 0, 0.5, 0.1033], ["Ni", "4i", 0, 0.5, 0.303]], "relaxed_in": "r²SCAN", "starting_structure": "a calculated one from the Alexandria database"}, "values": {"filled_shells": {"Mo 4d": {"electrons_per_atom": 5.4, "centre_eV": -3.74, "lower_mark_eV": -5.7, "upper_mark_eV": -0.9}, "Co 3d": {"electrons_per_atom": 7.7, "centre_eV": -3.17, "lower_mark_eV": -5.1, "upper_mark_eV": -0.9}, "Ni 3d": {"electrons_per_atom": 8.8, "centre_eV": -2.44, "lower_mark_eV": -4.4, "upper_mark_eV": -0.9}}, "states_at_the_fermi_level_per_eV_per_atom": 1.13, "mean_states_per_eV_per_atom_in_ranges_from_the_fermi_level": {"−1.5 to 0 eV": 1.38, "−0.3 to 0 eV": 1.01, "0 to 0.3 eV": 1.3, "0 to 1.5 eV": 0.89}, "shares_at_the_fermi_level_percent": {"Ni 3d": 61, "Co 3d": 27, "Mo 4d": 5, "the rest": 7}, "states_at_the_fermi_level_per_eV_per_atom_of_its_element": {"Mo 4d": 1.16, "Co 3d": 1.54, "Ni 3d": 0.92}}, "ground_state": {"method": "r²SCAN", "program": "our DFT code", "energy_above_hull_meV_per_atom": 45, "magnetic_order": "antiferromagnetic", "kind_of_order_is_decided_in_this_method": false}, "notes_on_the_results": {"notes": ["Within 1.5 eV of the Fermi level the density of states, per eV and atom and averaged over about 0.1 eV, is highest (2.65) at −1.45 eV. Within 1.5 eV of the Fermi level it is lowest (0.36) at the upper end of that range.", "The remaining notes are on the crystal's structure and ground state.", "The magnetic order is undecided, since the lowest states are too close to rank with confidence."]}, "run_times": {"this_property": ["Our DFT code, r²SCAN single point with density of states (40 atoms, 300 k-points, 1,083-point k-mesh for the density of states, spin-polarised): 4.4 min on 32 vCPUs (Intel Xeon)."]}}